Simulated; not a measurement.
{"formula": "RbHgIF2", "space_group": "P2_1/m", "property": "refractive index and optical absorption", "method": {"name": "r²SCAN with spin–orbit coupling, by independent particles, with the shift that would give HSE06's gap without the coupling, and without excitons, local fields or phonons", "program": "dft", "known_error": "In our tests it missed 15 measured gaps of compounds of Tl, Pb or Bi by 0.4 eV on average, mostly too low, and eight refractive indices were 4% too high."}, "notes": ["Each transition is smeared by 0.1 eV, which limits how well an onset is placed.", "The onsets share the error of HSE06's gap. In our tests on 150 semiconductors to which it gave 1 to 4 eV, HSE06 missed the measured gap by 0.3 eV on average, and was up to about 1 eV too narrow in ionic ones.", "The remaining notes are on the crystal's structure and ground state.", "The gap of a halide in r²SCAN+rVV10 is typically 25 to 35% too narrow, by our tests.", "With spin–orbit coupling a gap in r²SCAN+rVV10 is usually too narrow, so it needn't be nearer the real one than the gap without."], "structure": {"cell": {"a": 6.721, "b": 4.864, "c": 8.299, "beta": 97.08}, "sites": [["Rb", "2e", 0.1768, 0.25, 0.4003], ["Hg", "2e", 0.1732, 0.25, 0.9086], ["I", "2e", 0.5197, 0.25, 0.7924], ["F", "2e", 0.9676, 0.25, 0.6637], ["F", "2e", 0.968, 0.25, 0.085]], "relaxed_in": "r²SCAN+rVV10", "starting_structure": "a calculated one from the Alexandria database"}, "values": {"refractive_index_at_long_wavelengths": 1.79, "electronic_permittivity": 3.21, "refractive_index_at_589_nm": 1.84, "refractive_index_at_589_nm_by_polarisation": {"along b": 1.73, "at 31° from c": 1.75, "at 24° from a": 2.04}, "birefringence_at_long_wavelengths": 0.262, "birefringence_at_589_nm": 0.307, "abbe_number": 19, "onset_of_direct_absorption_at_1_per_μm_eV": 3.26, "onset_above_band_gap_eV": 0.22, "onset_of_direct_absorption_at_10_per_μm_eV": 4.28, "direct_absorption_at_589_nm_per_μm": 0, "efficiency_of_an_ideal_solar_cell_0.5_μm_thick_by_direct_absorption_percent": 2.7}, "ground_state": {"method": "r²SCAN+rVV10", "program": "dft", "energy_above_hull_meV_per_atom": 37, "magnetic_order": "none"}, "notes_on_the_results": {"notes": ["Every transition is moved up by 0.73 eV, which without the coupling would make the least direct gap 3.35 eV, as in HSE06. The coupling narrows r²SCAN's least direct gap by 0.31 eV, to 2.31 eV, which the shift makes 3.04 eV. It narrows r²SCAN's band gap by 0.30 eV, and the same change turns the 3.34 eV in HSE06 into 3.04 eV.", "Some polarisation reaches 1 per μm at 3.14 eV, and at 3.53 eV all of them do, a spread of 0.40 eV. The first polarisation lies along c and the last at 25° from a, 71° apart.", "Up to 10 eV, the mean ε₂, smoothed by 0.1 eV, has peaks of 1.7 at 5.0 eV, 2.2 at 6.1 eV, 4.9 at 7.5 eV and 3.2 at 9.0 eV.", "Sunlight (AM1.5G) offers 1.7 mA/cm² above the band gap of 3.04 eV, of which a film 500 nm thick on a mirror, with no reflection at its front, absorbs 1.1. With only the radiative loss of a perfect absorber with that gap, a film's efficiency would be 2.7%.", "Without the coupling, by the same functional and shift, absorption would reach 1 per μm at 3.41 eV, which is 0.07 eV above its band gap of 3.34 eV; the spread between polarisations would be 0.44 eV; the index at 589 nm would be 1.84; the Abbe number would be 20.2; a film's efficiency would be 1.6%."]}, "run_times": {"this_property": ["r²SCAN single point, 2 runs (10 atoms): 12 s (36 k-points) and 26 s (150 k-points) on 4 vCPUs (Intel Xeon).", "r²SCAN single point with band energies (10 atoms, 36 k-points, bands at 93 k-points): 8 s on 16 vCPUs (Intel Xeon).", "r²SCAN single point with band energies (10 atoms, 36 k-points, bands at 20 k-points): 19 s on 4 vCPUs (Intel Xeon).", "HSE06 single point with band energies (10 atoms, 36 k-points, bands at 4 k-points): 29 s on 16 vCPUs (Intel Xeon).", "r²SCAN+SOC single point with band energies (10 atoms, 36 k-points, with a search for the band edges over many further k-points): 21 s on 16 vCPUs (Intel Xeon).", "r²SCAN+SOC single point with independent-particle optics (10 atoms, 48 k-points, 1,296-point k-mesh for the optics, 218 bands): 13 min on 16 vCPUs (Intel Xeon).", "r²SCAN single point with independent-particle optics (10 atoms, 48 k-points, 1,296-point k-mesh for the optics, 109 bands): 73 s on 16 vCPUs (Intel Xeon).", "r²SCAN single point with independent-particle optics (10 atoms, 72 k-points, 36-point k-mesh for the optics, 109 bands, k·p interpolation between the k-points): 85 s on 4 vCPUs (Intel Xeon).", "Together these used 4.1 vCPU-hours."]}}